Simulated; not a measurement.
{"formula": "CdSe", "space_group": "P6_3mc", "property": "a dopant's or impurity's charge states, levels and formation energy", "of": {"defect": "interstitial Pt"}, "series": ["Guests between the atoms in CdSe (P6_3mc)", "Pt between the atoms in different crystals"], "results": {"r²SCAN+rVV10": {"method": {"name": "r²SCAN+rVV10 supercell at one k-point, searched from several starting structures in PBEsol, corrected for its size, and set against HSE06's band edges, with the energies of the states that are stable or nearly so from a larger supercell of 96 atoms at four k-points", "program": "VASP 6.6.1 for the supercells and the alignment of the band edges, and our DFT code for the host's permittivities, gap in HSE06 and competing phases, with our own scripts for the search, the relaxations and the size correction", "known_error": "As it's run here, against 10 measured levels of interstitials (all in Si or Ge), this method was 0.08 eV off on average, or 7% of the gap (18% at worst), where guessing mid-gap is 27% off. Any that it didn't find in the gap (2) count as at its edge. That passed our mark. As it's run here, against 33 measured levels of 4d and 5d metals on a site (21 in Si or Ge), this method was 0.18 eV off on average, or 14% of the gap (35% at worst), and mostly too high, where guessing mid-gap is 26% off. Any that it didn't find in the gap (5) count as at its edge. That passed our mark. The tests of the method as it's run here weren't blind: the calculation, and our rules for which values count, were refined after results on those cases had been seen, though nothing was fitted to them. Formation energies were checked only for 8 interstitial 3d metals in Si, and were 0.43 eV (16%) from measured ones on average, and mostly too low.", "formation_energies": "They are VASP's, all lowered by 0.04 eV, which is our DFT code's difference from it on single points at a charge of 0, each with its own elements. That is because VASP's PAW files here are lighter."}, "values": {"host_band_gap_in_HSE06_eV": 1.58, "stable_charges": [2, 1, 0], "further_charges_may_be_stable": true, "transition_levels": [{"charges": "+2/+1", "above_valence_band_eV": 0.26, "below_conduction_band_eV": 1.32}, {"charges": "+1/0", "above_valence_band_eV": 0.54, "below_conduction_band_eV": 1.04}], "formation_energy_with_fermi_level_at_valence_band_top_eV": {"+4": 1.64, "+3": 1.35, "+2": 0.99, "+1": 1.25, "0": 1.79}, "formation_energy_with_fermi_level_in_mid_gap_eV": 1.79, "growth_for_these_energies": {"favours_the_defect": "most", "chemical_potentials_from_elements_at_0_K_eV": {"Pt": -0.08}, "in_equilibrium_with": ["solid Pt₃Cd from the Materials Project", "solid Pt₅Se₄ from the Materials Project"]}, "unpaired_electrons": {"+2": 0, "+1": 1, "0": 0}, "capture_of_a_carrier": {"check_of_the_relaxation_energy": {"method": "r²SCAN+rVV10 in VASP, on its own structures, corrected for each cell's size", "in_the_first_supercell_at_one_k_point_eV": 0.52, "in_96_atoms_with_four_k_points_eV": 0.61}, "charge_before": 1, "captures": "electron", "zero_phonon_line_eV": 1.04, "relaxation_energy_eV": 0.52, "mean_phonon_energy_meV": null, "huang_rhys_factor": null, "classical_barrier_to_nonradiative_capture_eV": null, "emission_peak_if_radiative_eV": 0.52, "emission_width_at_300_K_eV": 0.39}}, "bader_charges": {"method": "Bader's partition of r²SCAN+rVV10's density in our DFT code, on VASP's structures and spins, in units of e. They are usually much smaller than formal charges.", "by_the_cell's_charge": {"+2": {"guest": 0.01, "nearest_neighbours": [{"element": "Cd", "count": 3, "mean_charge": 0.85, "in_the_perfect_crystal": 0.82}, {"element": "Se", "count": 4, "mean_charge": -0.65, "in_the_perfect_crystal": -0.82}]}, "+1": {"guest": -0.22, "nearest_neighbours": [{"element": "Cd", "count": 2, "mean_charge": 0.82, "in_the_perfect_crystal": 0.82}, {"element": "Se", "count": 3, "mean_charge": -0.65, "in_the_perfect_crystal": -0.82}]}, "0": {"guest": -0.43, "nearest_neighbours": [{"element": "Cd", "count": 3, "mean_charge": 0.81, "in_the_perfect_crystal": 0.82}, {"element": "Se", "count": 2, "mean_charge": -0.67, "in_the_perfect_crystal": -0.82}]}}}, "second_code": {"method": "Our DFT code repeated the stable states in r²SCAN+rVV10 as single points on VASP's structures and spins, with its own PAW files and its own energies of the elements. It then searched each for a lower electronic state, with the spin free and the atoms held. The structures, the band edges, any change in a larger supercell and any hydrogen-like estimate are taken from the first calculation, so those aren't checked.", "levels_above_valence_band": {"(+2/+1)": {"VASP_eV": 0.26, "dft_eV": 0.29, "difference_as_percent_of_the_gap": 1.7}, "(+1/0)": {"VASP_eV": 0.54, "dft_eV": 0.54, "difference_as_percent_of_the_gap": -0.4}}, "formation_energy_from_the_elements_in_mid_gap": {"VASP_eV": 1.76, "dft_eV": 1.72, "difference_as_percent": -2.3}, "search_by_charge": {"+2": "It found no state more than 0.05 eV lower.", "+1": "It found no state more than 0.05 eV lower.", "0": "It found no state more than 0.05 eV lower."}}, "g0w0": {"method": "Our DFT code ran G₀W₀ from r²SCAN, without spin–orbit coupling, on the host's own cell, with a k-mesh of 4×4×3, and on the defect's closed shells, with the supercell's 48 sites and one k-point. A closed shell's quasiparticle gives the level with the atoms held, and our own code corrects that for the cell's size, taking its charge as a point. VASP's energy of the relaxation that follows is added where an electron leaves, and subtracted where one arrives. A level that takes several electrons at once is the mean of its steps. These levels weren't converged in the cell's size or checked against measurements, and a d or f level can depend strongly on the functional from which G₀W₀ starts.", "host's_gap_eV": 1.81, "levels": {"(+2/+1)": {"r²SCAN+rVV10's_level_as_percent_of_HSE06's_gap": 17, "G₀W₀'s_level_above_its_valence_band_eV": 0.46, "as_percent_of_its_gap": 26, "steps": [{"from_charge": 2, "to_charge": 1, "G₀W₀'s_level_with_the_atoms_held_eV": 1.6, "r²SCAN+rVV10's_relaxation_energy_eV": 1.1, "change_in_a_larger_supercell_eV": -0.03}]}, "(+1/0)": {"r²SCAN+rVV10's_level_as_percent_of_HSE06's_gap": 34, "G₀W₀'s_level_above_its_valence_band_eV": 0.71, "as_percent_of_its_gap": 39, "steps": [{"from_charge": 0, "to_charge": 1, "G₀W₀'s_level_with_the_atoms_held_eV": 0.51, "r²SCAN+rVV10's_relaxation_energy_eV": 0.32, "change_in_a_larger_supercell_eV": -0.11}]}}}}, "HSE06": {"method": {"name": "HSE06 supercell at one k-point, with the atoms relaxed from where r²SCAN+rVV10 left them after a search in PBEsol, and corrected for its size, with r²SCAN+rVV10's changes of energy in a larger supercell of 96 atoms at four k-points", "program": "Our DFT code, after the semilocal runs in VASP 6.6.1, with our own scripts for the search, the relaxations and the size correction", "known_error": "As it's run here, against 9 measured levels of interstitials (all in Si or Ge), this method was 0.13 eV off on average, or 12% of the gap (28% at worst), where guessing mid-gap is 26% off. Any that it didn't find in the gap (2) count as at its edge. That missed our pass mark, since it lacked over a fifth of the levels. It gave no value for 1 more. As it's run here, against 33 measured levels of 4d and 5d metals on a site (21 in Si or Ge), this method was 0.12 eV off on average, or 10% of the gap (32% at worst), and mostly too high, where guessing mid-gap is 26% off. Any that it didn't find in the gap (6) count as at its edge. That passed our mark. The tests of the method as it's run here weren't blind: the calculation, and our rules for which values count, were refined after results on those cases had been seen, though nothing was fitted to them."}, "values": {"host_band_gap_eV": 1.58, "stable_charges": [2, 1, 0], "further_charges_may_be_stable": true, "transition_levels": [{"charges": "+2/+1", "above_valence_band_eV": 0.38, "below_conduction_band_eV": 1.21}, {"charges": "+1/0", "above_valence_band_eV": 0.58, "below_conduction_band_eV": 1.01}], "capture_of_a_carrier": {"check_of_the_relaxation_energy": {"method": "r²SCAN+rVV10 in VASP, on its own structures, corrected for each cell's size", "in_the_first_supercell_at_one_k_point_eV": 0.52, "in_96_atoms_with_four_k_points_eV": 0.61}, "charge_before": 1, "captures": "electron", "zero_phonon_line_eV": 1.01, "relaxation_energy_eV": 0.55, "mean_phonon_energy_meV": null, "huang_rhys_factor": null, "classical_barrier_to_nonradiative_capture_eV": null, "emission_peak_if_radiative_eV": 0.46, "emission_width_at_300_K_eV": 0.4}}}, "DD-RSH-CAM": {"method": {"name": "DD-RSH-CAM supercell at one k-point, with the atoms relaxed from where r²SCAN+rVV10 left them after a search in PBEsol, and corrected for its size, with r²SCAN+rVV10's changes of energy in a larger supercell of 96 atoms at four k-points", "program": "Our DFT code, after the semilocal runs in VASP 6.6.1, with our own scripts for the search, the relaxations and the size correction", "known_error": "As it's run here, against 9 measured levels of interstitials (all in Si or Ge), this method was 0.23 eV off on average, or 20% of the gap (54% at worst), and mostly too high, where guessing mid-gap is 26% off. Any that it didn't find in the gap (2) count as at its edge. That missed our pass mark, since it lacked over a fifth of the levels. It gave no value for 1 more. As it's run here, against 31 measured levels of 4d and 5d metals on a site (21 in Si or Ge), this method was 0.17 eV off on average, or 13% of the gap (32% at worst), and mostly too high, where guessing mid-gap is 25% off. Any that it didn't find in the gap (6) count as at its edge. That passed our mark. It gave no value for 2 more. The tests of the method as it's run here weren't blind: the calculation, and our rules for which values count, were refined after results on those cases had been seen, though nothing was fitted to them."}, "values": {"host_band_gap_eV": 2.1, "stable_charges": [2, 1, 0], "further_charges_may_be_stable": true, "transition_levels": [{"charges": "+2/+1", "above_valence_band_eV": 0.6, "below_conduction_band_eV": 1.51}, {"charges": "+1/0", "above_valence_band_eV": 0.88, "below_conduction_band_eV": 1.23}], "capture_of_a_carrier": {"check_of_the_relaxation_energy": {"method": "r²SCAN+rVV10 in VASP, on its own structures, corrected for each cell's size", "in_the_first_supercell_at_one_k_point_eV": 0.52, "in_96_atoms_with_four_k_points_eV": 0.61}, "charge_before": 1, "captures": "electron", "zero_phonon_line_eV": 1.23, "relaxation_energy_eV": 0.54, "mean_phonon_energy_meV": null, "huang_rhys_factor": null, "classical_barrier_to_nonradiative_capture_eV": null, "emission_peak_if_radiative_eV": 0.69, "emission_width_at_300_K_eV": 0.4}}}}, "agreement": "The functionals r²SCAN+rVV10, HSE06 and DD-RSH-CAM agree that this defect can turn positive (a donor level), and that it is stable at a charge of +2, +1 and 0. A level counts here however deep it is, and needn't dope the crystal. Further charges may be stable in each. Of the levels that can be compared, (+2/+1) differs most: r²SCAN+rVV10, HSE06 and DD-RSH-CAM put it 16%, 24% and 29% of the way up their gaps, and differ by 13% of the gap. These results aren't independent: the hybrids start from r²SCAN+rVV10's structures and spins, or from each other's, and try no other charge, and r²SCAN+rVV10 takes HSE06's band edges.", "formation_energy_from_the_elements_in_mid_gap": {"about": "The guest comes from its element at 0 K, and any atom that it replaces returns to its own, so no compound limits their chemical potentials. The Fermi level is in the middle of HSE06's gap, and each method has its own lowest charge there. The elements have r²SCAN's structures and magnetic orders in each method, but for weak moments and moves worth under 0.05 eV, and any change that r²SCAN found in a larger supercell is added in each. Unless it's noted otherwise, the r²SCAN and rev-vdW-DF2 values are VASP's, shifted by our DFT code's difference from it on single points in r²SCAN. The HSE06 value comes from the same code and supercells as its levels, with no dispersion forces. The rev-vdW-DF2 value comes from single points in VASP on r²SCAN's structures and spins, at each charge within 0.5 eV of the lowest in r²SCAN. HSE06's and rev-vdW-DF2's formation energies haven't been checked against measurements. HSE06's value rests on elemental Pt, and a hybrid is poorly suited to a metal with partly filled d bands.", "r²SCAN+rVV10": {"program": "VASP, shifted towards our DFT code", "charge": 0, "energy_eV": 1.72}, "HSE06": {"program": "our DFT code", "charge": 0, "energy_eV": 1.51, "by_charge_with_fermi_level_at_valence_band_top_eV": {"+2": 0.56, "+1": 0.94, "0": 1.51}}, "rev-vdW-DF2": {"program": "VASP, shifted towards our DFT code", "charge": 0, "energy_eV": 1.79}, "agreement": {"on_the_sign": "they agree", "spread_eV": 0.28, "spread_as_percent_of_the_mean_size": 17}}, "explaining_quantities": {"about": "These are for the first supercell, and the charges that came out stable, except those whose energy is only an estimate. Each functional relaxes from the last one's structure, and stops once it's predicted to gain under 8 meV more (16 in r²SCAN, after its first step), so distances may be a few hundredths of an Å off its own minimum, or still the last one's. One k-point can split bonds that should be equal, by as much as 6% for a soft centre in a narrow gap, and so a splitting of that size doesn't show a real distortion. A guest's move off its site may be false too. Orbitals are Kohn–Sham ones at the supercell's one k-point, which misses the band edges, and count from that functional's own valence-band top with no correction for the cell's charge, so they aren't transition levels. The nearest atoms needn't all be bonded.", "host_band_edges_on_r²SCAN+rVV10's_structure_with_the_mean_potentials_aligned": {"r²SCAN+rVV10": {"valence_band_top_eV": 0.0, "conduction_band_bottom_eV": 1.07}, "HSE06": {"valence_band_top_eV": -0.29, "conduction_band_bottom_eV": 1.3}}, "host_static_permittivity_in_r²SCAN_principal_values": [9.4, 9.4, 9.9], "r²SCAN+rVV10": {"moments_and_shares": "within VASP's atomic spheres", "by_charge": {"+2": {"nearest_atoms_Å": {"Se": [2.51, 2.52, 2.65, 2.67], "Cd": [2.91, 2.93, 2.93]}, "largest_move_of_a_host_atom_Å": 0.62, "the_cell's_moment_μB": 0, "highest_filled_orbital": {"eV": -0.04, "percent_on_the_guest": 38}, "lowest_empty_orbital": {"eV": 1.34, "percent_on_the_guest": 47}}, "+1": {"nearest_atoms_Å": {"Se": [2.38, 2.58, 2.61], "Cd": [2.71, 2.72]}, "largest_move_of_a_host_atom_Å": 0.26, "the_cell's_moment_μB": 1, "moment_on_the_guest_μB": 0.4, "highest_filled_orbital": {"eV": 0.12, "percent_on_the_guest": 34}, "lowest_empty_orbital": {"eV": 0.76, "percent_on_the_guest": 49}}, "0": {"no_atom_moved_in_this_functional": true, "nearest_atoms_Å": {"Se": [2.4, 2.45], "Cd": [2.57, 2.8, 2.93, 2.95]}, "largest_move_of_a_host_atom_Å": 0.64, "the_cell's_moment_μB": 0, "highest_filled_orbital": {"eV": 0.47, "percent_on_the_guest": 51}, "lowest_empty_orbital": {"eV": 2.21, "percent_on_the_guest": 4}}}}, "HSE06": {"moments_and_shares": "Hirshfeld's and Voronoi's, in our DFT code", "by_charge": {"+2": {"nearest_atoms_Å": {"Se": [2.49, 2.5, 2.62, 2.64], "Cd": [2.9, 2.92, 2.93]}, "largest_move_of_a_host_atom_Å": 0.67, "the_cell's_moment_μB": 0, "highest_filled_orbital": {"eV": -0.1, "percent_on_the_guest": 19}, "lowest_empty_orbital": {"eV": 2.08, "percent_on_the_guest": 29}}, "+1": {"nearest_atoms_Å": {"Se": [2.36, 2.57, 2.6], "Cd": [2.71, 2.73]}, "largest_move_of_a_host_atom_Å": 0.25, "the_cell's_moment_μB": 1, "moment_on_the_guest_μB": 0.42, "highest_filled_orbital": {"eV": 0.1, "percent_on_the_guest": 21}, "lowest_empty_orbital": {"eV": 1.42, "percent_on_the_guest": 37}}, "0": {"nearest_atoms_Å": {"Se": [2.4, 2.44], "Cd": [2.56, 2.82, 2.95, 2.97]}, "largest_move_of_a_host_atom_Å": 0.64, "the_cell's_moment_μB": 0, "highest_filled_orbital": {"eV": 0.41, "percent_on_the_guest": 33}, "lowest_empty_orbital": {"eV": 2.73, "percent_on_the_guest": 2}}}}, "DD-RSH-CAM": {"moments_and_shares": "Hirshfeld's and Voronoi's, in our DFT code", "by_charge": {"+2": {"nearest_atoms_Å": {"Se": [2.48, 2.49, 2.61, 2.63], "Cd": [2.91, 2.93, 2.94]}, "largest_move_of_a_host_atom_Å": 0.66, "the_cell's_moment_μB": 0, "highest_filled_orbital": {"eV": -0.14, "percent_on_the_guest": 12}, "lowest_empty_orbital": {"eV": 2.56, "percent_on_the_guest": 29}}, "+1": {"nearest_atoms_Å": {"Se": [2.36, 2.56, 2.59], "Cd": [2.73, 2.74]}, "largest_move_of_a_host_atom_Å": 0.25, "the_cell's_moment_μB": 1, "moment_on_the_guest_μB": 0.47, "highest_filled_orbital": {"eV": 0.02, "percent_on_the_guest": 16}, "lowest_empty_orbital": {"eV": 2.01, "percent_on_the_guest": 39}}, "0": {"nearest_atoms_Å": {"Se": [2.39, 2.43], "Cd": [2.55, 2.82, 2.96, 2.98]}, "largest_move_of_a_host_atom_Å": 0.64, "the_cell's_moment_μB": 0, "highest_filled_orbital": {"eV": 0.34, "percent_on_the_guest": 29}, "lowest_empty_orbital": {"eV": 3.26, "percent_on_the_guest": 2}}}}}, "structure": {"host": {"relaxed_in": "r²SCAN+rVV10", "relaxed_by": "our DFT code", "cell": {"a": 4.316, "c": 7.043}, "sites": [["Cd", "2b", "1/3", "2/3", 0], ["Se", "2b", "1/3", "2/3", 0.3757]], "starting_structure": "a measured one from the Crystallography Open Database"}, "defect_in_r²SCAN+rVV10": {"supercell_vectors_Å": [[8.633, 0.0, -7.043], [-4.316, 7.476, -7.043], [4.316, 7.476, 7.043]], "the_16_nearest_atoms_from_the_guest_by_charge_Å": {"+2": [["Se", -1.74, -1.0, 1.51], ["Se", 1.8, -1.01, 1.45], ["Se", 1.83, 1.04, -1.6], ["Se", -1.93, 1.07, -1.5], ["Cd", -0.01, 2.84, -0.61], ["Cd", -2.14, -1.67, -1.09], ["Cd", 2.08, -1.7, -1.18], ["Se", 0.01, 2.73, 2.0], ["Se", -0.05, -2.99, -1.95], ["Cd", -2.14, 1.36, 2.69], ["Cd", 2.15, 1.32, 2.73], ["Cd", 0.06, -2.59, 2.71], ["Cd", 4.15, 2.19, -0.85], ["Cd", -4.24, 2.2, -0.67], ["Cd", -2.07, 1.21, -4.19], ["Cd", 2.0, 1.21, -4.29]], "+1": [["Se", 2.07, -1.16, -0.13], ["Se", -2.41, -0.93, -0.08], ["Se", -0.39, 2.58, -0.03], ["Cd", -0.31, -2.49, 1.02], ["Cd", 2.01, 1.55, 0.99], ["Cd", -2.62, 1.5, 1.03], ["Cd", 1.85, -1.06, -2.78], ["Cd", -0.32, 2.59, -2.67], ["Cd", -2.44, -1.06, -2.73], ["Se", 1.86, 1.44, -3.57], ["Se", -0.3, -2.32, -3.58], ["Se", 1.9, 1.42, 3.59], ["Se", -0.3, -2.35, 3.61], ["Se", -2.48, 1.42, -3.59], ["Se", -2.46, 1.42, 3.62], ["Se", -0.29, -4.85, -0.02]], "0": [["Se", 0.91, -0.5, -2.16], ["Se", -1.48, 0.89, 1.73], ["Cd", -1.78, 1.09, -1.49], ["Cd", 0.77, -0.31, 2.68], ["Cd", 2.67, 0.93, -0.79], ["Cd", 0.58, -2.77, -0.84], ["Se", 0.69, -2.82, 1.79], ["Se", 2.94, 0.94, 1.83], ["Se", -3.83, -0.39, -1.96], ["Se", -1.55, 3.61, -1.91], ["Cd", -1.4, 3.4, 2.54], ["Cd", -3.61, -0.39, 2.64], ["Se", -1.5, -4.06, -1.8], ["Cd", -3.64, -2.82, -0.92], ["Se", 2.83, 3.36, -1.84], ["Cd", 0.71, 4.62, -0.98]]}}}, "notes": {"on all the methods": ["Charges from +4 to 0 were calculated, in a supercell of 48 atoms whose images lie 11.1 Å apart. There, at one mean-value k-point, away from Γ, VASP relaxed 131 defect structures with PBEsol, and then, with r²SCAN+rVV10, the best at each charge that the defect held. A relaxation stops, often at its first step in the second functional, once it is predicted to gain under 4 meV more in the first or 8 meV in the second (16 after its first step), and that gain is counted. One that runs out of steps may have up to 50 meV left. The size correction (after Kumagai and Oba) uses a static permittivity of 9.4 to 10.0 by axis. Of the structures in PBEsol, 96 began from random places, at charges of +3, +2, +1 and 0. An earlier best structure at each such charge was also relaxed further in PBEsol, towards a tolerance of 0.2 meV. Where PBEsol left other forms near the best there, the lowest few were relaxed in r²SCAN+rVV10 too. Last, ten in PBEsol began from the best structure of a nearby charge. That stage, with its finds carried to nearby charges, lowered the first supercell's own state by 0.10 eV at +1. Since the first supercell's size can decide between close structures, four more of them, at charges of +2 and +1, were relaxed in r²SCAN+rVV10 in a larger one too. No clearly lower state came of that.", "Only its likeliest places and some random ones were calculated, so a lower one may have been missed.", "A guest that takes a host atom's site, and leaves that atom between the others, can count as this defect too, but the search often misses such forms. The values aren't compared with those of the two as separate defects, which may cost less.", "Only the nearest neighbours are listed, so longer bonds may be left out.", "Every value leaves out spin–orbit coupling, which in r²SCAN+rVV10 narrows the host's gap by 0.12 eV (11%). It is strong in the 5d shell of Pt, so any level or spin that involves that shell is less sure.", "The host was relaxed with its symmetry kept. On a coarser k-mesh that both codes took, VASP's gap with the supercell's PAW files differs from our DFT code's in HSE06 by −0.005 eV (−0.3%), and in DD-RSH-CAM by +0.011 eV (+0.5%).", "DD-RSH-CAM's share of exact exchange comes from the electronic permittivity in r²SCAN, and wasn't made self-consistent. Fitted to the screening in the random-phase approximation on r²SCAN's bands, its inverse range is 1.19 Å⁻¹.", "The search can still miss a lower structure. In 91 settled defects of a random sample, twelve further random starting structures at each charge that they held lowered the least energy at some Fermi level by over 0.1 eV in 11, in r²SCAN's first supercell. The median of those falls was 0.4 eV (17% of the gap), and the largest 1.9 eV. Counting unstable charges too, 27 of 424 states fell by over 0.1 eV. This record's search had one more round than was tested there, and how often that still misses a structure wasn't measured.", "At a charge of +1, the search's last stage replaced its earlier state, for a gain of under 0.5 eV. That earlier state could still be the lower in a larger supercell or a hybrid.", "To scale any error here, 0.1 eV is 6.3% of this crystal's gap in HSE06. The tests and other runs of ours that the methods' notes cite mostly used earlier builds of the programs."], "on r²SCAN+rVV10": ["Aligned by the mean electrostatic potential, HSE06's valence-band top lies 0.29 eV below r²SCAN+rVV10's, and its conduction-band bottom 0.22 eV above r²SCAN+rVV10's, whose gap is 1.07 eV with the supercell's settings. Unless it is said below, a deep level stays put while those edges move, so its depth changes by that edge's shift.", "With r²SCAN+rVV10, VASP also relaxed the states that are stable or nearly so in a larger supercell, of 96 atoms whose images lie 14.1 Å apart, and corrected them likewise. That changed their energies by +0.19 eV at +3, +0.08 eV at +2, +0.05 eV at +1 and −0.06 eV at 0. In that cell they and the perfect crystal were last relaxed with four k-points in place of one, which by itself changed their energies by up to 0.02 eV. The results include those changes, while the structures and the relaxation that follows a capture are the first cell's. Any other charge takes the change of the nearest one that was repeated. Counting from the valence-band top, the first cell alone gave (+2/+1) at 0.29 eV; (+1/0) at 0.65 eV. A still larger cell might move (+1/0) by up to as much again, either way.", "At a charge of +2, it has 4 Se at 2.51 to 2.67 Å and 3 Cd at 2.92 Å. At a charge of +1, with one unpaired electron and 73% of the atoms' spin on one Pt and one Se, it has 3 Se at 2.38 to 2.61 Å and 2 Cd at 2.71 Å. At a charge of 0, it has 2 Se at 2.40 to 2.45 Å and 3 Cd at 2.57 to 2.93 Å.", "At a charge of +4 it or the atoms near it can rearrange, but the best such structure that was found misses being stable by 0.65 eV where it comes nearest: it has 6 Se at 2.52 to 2.73 Å.", "From its element at 0 K, whatever else that would form, it costs 0.08 eV less.", "At a charge of +1 the defect can capture an electron from the conduction-band bottom, which frees 1.04 eV. The atoms then rearrange, by 36.8 amu^½ Å in mass-weighted distance, and give 0.52 eV to phonons, so the emission peaks at 0.52 eV. Of that relaxation, 0.09 eV is the correction for the cell's size, mostly for the ions' polarisation beyond it. The motion and its forces are only those within the cell. An atom moves by 1.5 Å or more, even to the nearest copy of the final structure. Any error in HSE06's gap passes into these energies. One pair of parabolas doesn't describe so long a move, so the phonons' energy, the Huang–Rhys factor and the barrier can't be trusted. This isn't the light of a transition within Pt's own d or f shells, which wasn't calculated. In our tests of an earlier version of this method in GaN, emission peaks were 0.15 to 0.9 eV too low, or 4 to 26% of its gap.", "Where Pt has a partly filled d or f shell, its levels are less sure, since r²SCAN misplaces such a shell. No run was made at a negative charge, since the search stops where PBEsol shows no level of the defect's own for more electrons, so such a state isn't ruled out. That near the valence-band top, and at so high a charge, (+2/+1) may not lie in the gap at all, given the error of the correction for the cell's size.", "At a charge of +3, where it isn't stable, the last carriers may be the band's own, which only so small a cell holds near the defect. The size correction reaches 2.8 eV in the first supercell, so the energy at a charge of +4 and +3 is less sure. The level (+2/+1) lies inside r²SCAN's own valence band, and would leave the gap if it moved with that edge to HSE06's.", "The chemical potentials rest on energies at 0 K in r²SCAN+rVV10, by our DFT code, of the elements, the host and any competing phases, each relaxed within its symmetry and searched for lower magnetic states in small cells. Those phases were picked from lists of known and predicted crystals by earlier calculations and learned potentials' estimates, so one may have been missed. Unmeasured cells that seem to be only the host with a little of the guest weren't counted."], "on HSE06": ["Our DFT code then relaxed the perfect cell and six of the defect's structures in HSE06, on the same lattice but without dispersion forces. The perfect cell's atoms hardly moved. The valence-band top and the gap of 1.58 eV are HSE06's by our DFT code for the crystal's own cell, whose atoms were relaxed likewise, but on a k-mesh and with its symmetry kept. That hardly changed the gap.", "At each structure's end our DFT code searched for a lower electronic state, with the net spin free. The atoms were held in that search, so it can miss a state that is lower only once they have moved. For the states that count it found none more than 0.03 eV lower.", "With r²SCAN+rVV10, VASP also relaxed the states that are stable or nearly so in a larger supercell, of 96 atoms whose images lie 14.1 Å apart, and corrected them likewise. That changed their energies by +0.19 eV at +3, +0.08 eV at +2, +0.05 eV at +1 and −0.06 eV at 0. In that cell they and the perfect crystal were last relaxed with four k-points in place of one, which by itself changed their energies by up to 0.02 eV. HSE06 wasn't run in that cell, and its energies at those charges are given the same changes. A still larger cell might move a level by up to as much again, either way. Any other charge takes the change of the nearest one that was repeated.", "As the Fermi level rises through the gap, the defect's charge goes from +2 to +1, then 0. (+2/+1) lies 0.38 eV above the valence-band top and 1.21 eV below the conduction-band bottom. (+1/0) lies 0.58 eV above the valence-band top and 1.01 eV below the conduction-band bottom. No negative state was found to be stable in the gap.", "Counting from the valence-band top, the study from r²SCAN+rVV10's energies, in the same gap, has (+2/+1) at 0.26 eV; (+1/0) at 0.54 eV.", "At a charge of +2, it has 4 Se at 2.49 to 2.64 Å and 3 Cd at 2.90 to 2.93 Å. At a charge of +1, with one unpaired electron and 70% of the atoms' spin on one Pt and one Se, it has 3 Se at 2.36 to 2.60 Å and 2 Cd at 2.72 Å. At a charge of 0, it has 2 Se at 2.40 to 2.44 Å and 2 Cd at 2.56 to 2.82 Å.", "At a charge of +4 it can rearrange, but the best such structure that was found misses being stable by 0.66 eV where it comes nearest: it has 6 Se at 2.49 to 2.70 Å.", "The defect's own relaxation in HSE06 gained 0.04 eV at +4, 0.03 eV at +3, 0.03 eV at +2, 0.01 eV at +1 and 0.01 eV at 0.", "At a charge of +1 the defect can capture an electron from the conduction-band bottom, which frees 1.01 eV. The atoms then rearrange, by 36.9 amu^½ Å in mass-weighted distance, and give 0.55 eV to phonons, so the emission peaks at 0.46 eV. Of that relaxation, 0.09 eV is the correction for the cell's size, mostly for the ions' polarisation beyond it. The motion and its forces are only those within the cell. An atom moves by 1.5 Å or more, even to the nearest copy of the final structure. Any error in HSE06's gap passes into these energies. One pair of parabolas doesn't describe so long a move, so the phonons' energy, the Huang–Rhys factor and the barrier can't be trusted. This isn't the light of a transition within Pt's own d or f shells, which wasn't calculated. This hybrid's light, as it's calculated here, wasn't checked against measurement.", "Where Pt has a partly filled d or f shell, its levels are less sure, since its starting structures and spins come from semilocal functionals, and a hybrid too can misplace such a shell. No run was made at a negative charge, since the search stops where PBEsol shows no level of the defect's own for more electrons, so such a state isn't ruled out.", "The charge +1 is stable by only 0.10 eV, which is within this method's error, so it may not be stable at all."], "on DD-RSH-CAM": ["Our DFT code then relaxed the perfect cell and six of the defect's structures in DD-RSH-CAM, on the same lattice but without dispersion forces. The perfect cell's atoms hardly moved. The valence-band top and the gap of 2.10 eV are DD-RSH-CAM's by our DFT code for the crystal's own cell, whose atoms were relaxed likewise, but on a k-mesh and with its symmetry kept. That hardly changed the gap. DD-RSH-CAM's share of exact exchange falls from 100% at short range to 16% at long range, which is the inverse of the crystal's electronic permittivity, and is half way between at 0.4 Å.", "At each structure's end our DFT code searched for a lower electronic state, with the net spin free. The atoms were held in that search, so it can miss a state that is lower only once they have moved. For the states that count it found none more than 0.03 eV lower.", "With r²SCAN+rVV10, VASP also relaxed the states that are stable or nearly so in a larger supercell, of 96 atoms whose images lie 14.1 Å apart, and corrected them likewise. That changed their energies by +0.19 eV at +3, +0.08 eV at +2, +0.05 eV at +1 and −0.06 eV at 0. In that cell they and the perfect crystal were last relaxed with four k-points in place of one, which by itself changed their energies by up to 0.02 eV. DD-RSH-CAM wasn't run in that cell, and its energies at those charges are given the same changes. A still larger cell might move a level by up to as much again, either way. Any other charge takes the change of the nearest one that was repeated.", "As the Fermi level rises through the gap, the defect's charge goes from +2 to +1, then 0. (+2/+1) lies 0.60 eV above the valence-band top and 1.51 eV below the conduction-band bottom. (+1/0) lies 0.88 eV above the valence-band top and 1.23 eV below the conduction-band bottom. No negative state was found to be stable in the gap.", "Counting from the valence-band top, the study from r²SCAN+rVV10's energies, in HSE06's gap of 1.6 eV, has (+2/+1) at 0.26 eV; (+1/0) at 0.54 eV. That puts (+2/+1) 1.32 eV and (+1/0) 1.04 eV below HSE06's conduction-band bottom.", "At a charge of +2, it has 4 Se at 2.48 to 2.63 Å and 3 Cd at 2.91 to 2.94 Å. At a charge of +1, with one unpaired electron and 73% of the atoms' spin on one Pt and one Se, it has 3 Se at 2.36 to 2.59 Å and 2 Cd at 2.73 Å. At a charge of 0, it has 2 Se at 2.39 to 2.43 Å and 2 Cd at 2.55 to 2.82 Å.", "At a charge of +4 it can rearrange, but the best such structure that was found misses being stable by 0.32 eV where it comes nearest: it has 6 Se at 2.49 to 2.69 Å.", "The defect's own relaxation in DD-RSH-CAM gained 0.05 eV at +4, 0.04 eV at +3, 0.03 eV at +2, 0.01 eV at +1 and 0.02 eV at 0.", "At a charge of +1 the defect can capture an electron from the conduction-band bottom, which frees 1.23 eV. The atoms then rearrange, by 36.7 amu^½ Å in mass-weighted distance, and give 0.54 eV to phonons, so the emission peaks at 0.69 eV. Of that relaxation, 0.09 eV is the correction for the cell's size, mostly for the ions' polarisation beyond it. The motion and its forces are only those within the cell. An atom moves by 1.5 Å or more, even to the nearest copy of the final structure. Any error in DD-RSH-CAM's gap passes into these energies. One pair of parabolas doesn't describe so long a move, so the phonons' energy, the Huang–Rhys factor and the barrier can't be trusted. This isn't the light of a transition within Pt's own d or f shells, which wasn't calculated. This hybrid's light, as it's calculated here, wasn't checked against measurement.", "Where Pt has a partly filled d or f shell, its levels are less sure, since its starting structures and spins come from semilocal functionals, and a hybrid too can misplace such a shell. No run was made at a negative charge, since the search stops where PBEsol shows no level of the defect's own for more electrons, so such a state isn't ruled out."]}, "run_times": ["HSE06 single point, with a search for lower states, in our DFT code, 2 runs (48 to 49 atoms): 121 to 807 s each on 8 vCPUs (AMD EPYC, Intel Xeon).", "HSE06 relaxation, with a search for lower states, in our DFT code, 8 runs (48 to 49 atoms): 126 to 1,126 s each on 8 vCPUs (AMD EPYC, Intel Xeon).", "HSE06 band edges of the host in our DFT code (4 atoms): 13 s on 16 vCPUs (Intel Xeon).", "HSE06 relaxation of the host's own cell in our DFT code (4 atoms): 55 s on 8 vCPUs (Intel Xeon).", "DD-RSH-CAM single point, with a search for lower states, in our DFT code, 2 runs (48 to 49 atoms): 163 to 430 s each on 8 vCPUs (AMD EPYC, Intel Xeon).", "DD-RSH-CAM relaxation, with a search for lower states, in our DFT code, 8 runs (48 to 49 atoms): 306 to 1,871 s each on 8 vCPUs (AMD EPYC, Intel Xeon).", "DD-RSH-CAM band edges of the host in our DFT code (4 atoms): 105 s on 16 vCPUs (Intel Xeon).", "DD-RSH-CAM relaxation of the host's own cell in our DFT code (4 atoms): 51 s on 8 vCPUs (Intel Xeon).", "HSE06 single point of a reference in our DFT code (1 atoms): 9 s on 8 vCPUs (AMD EPYC).", "r²SCAN+rVV10 single point, with a search for lower states, in our DFT code, 4 runs (48 to 49 atoms): 122 to 184 s each on 8 vCPUs (AMD EPYC, Intel Xeon).", "r²SCAN+rVV10 single point of a reference in our DFT code (1 atoms): 4 s on 8 vCPUs (AMD EPYC).", "G₀W₀ of the host in our DFT code (4 atoms): 15 s on 16 vCPUs (Intel Xeon).", "G₀W₀ of a doped supercell in our DFT code, 2 runs (49 atoms): 136 to 351 s each on 16 vCPUs (Intel Xeon)."]}